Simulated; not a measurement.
{"formula": "Ca2FeReO6", "space_group": "P2_1/c", "property": "electric field gradients and quadrupole couplings", "method": {"name": "r²SCAN+U (U = 2.5 eV on Fe)", "program": "dft", "known_error": "In our tests on 74 crystals, none a known magnet or with a U, 83 quadrupole couplings lay typically 10% from the measured ones, but small ones can be far off, and in four salts with nearly degenerate d orbitals Fe's Mössbauer splittings were mostly 1.6 to 3 times too large."}, "notes": ["The gradients are for atoms at rest. Vzz is the tensor's principal value of largest size. A coupling is the size of eQVzz/h, for the isotope's tabulated quadrupole moment Q (Stone, IAEA, INDC(NDS)-0833, 2021). A site's number counts its element's sites in the structure's order. The gradients are calculated with harder PAW data than usual, which can change the gradients at elements other than Re by about a tenth.", "Spin–orbit coupling is left out, which can move the gradients at and beside Re. In our tests it moved some heavy elements' by next to nothing, and Bi's in Bi₂Se₃ by over half.", "The gradients are those of the magnetic state, whose order, uneven filling of the orbitals or slight distortion can give a site a gradient or an asymmetry that the structure's symmetry forbids. Where it makes a site's atoms differ, the largest is given. An NQR line leaves out the hyperfine field of that order, which would split it.", "The remaining notes are on the crystal's structure and ground state.", "The magnetic orders were compared without spin–orbit coupling, which is strong on Re, and can change which is lowest.", "r²SCAN+U can choose the wrong magnetic order, or give one to a crystal that really has none."], "caution": "Some of these results are doubtful; see the notes after them.", "structure": {"cell": {"a": 5.416, "b": 5.641, "c": 9.308, "beta": 124.95}, "sites": [["Ca", "4e", 0.2325, 0.0593, 0.7465], ["Fe", "2a", 0, 0, 0], ["Re", "2d", 0.5, 0, 0.5], ["O", "4e", 0.1619, 0.1896, 0.4518], ["O", "4e", 0.2736, 0.7215, 0.4515], ["O", "4e", 0.3489, 0.0298, 0.2543]], "relaxed_in": "r²SCAN+U (U = 2.5 eV on Fe)", "starting_structure": "a calculated one from the Materials Project"}, "values": {"sites": {"Ca": {"Vzz_1e21_V_per_m2": -2.22, "asymmetry": 0.24, "isotope": "43Ca", "quadrupole_coupling_size_MHz": 2.19, "highest_NQR_line_MHz": 0.467}, "Fe": {"Vzz_1e21_V_per_m2": 13.4, "asymmetry": 0.27}, "Re": {"Vzz_1e21_V_per_m2": 9.71, "asymmetry": 0.95, "Vzz_axis": "at 17° to its shortest bond (to O)", "isotope": "187Re", "quadrupole_coupling_size_MHz": 455, "highest_NQR_line_MHz": 121}, "O1": {"Vzz_1e21_V_per_m2": 4.13, "asymmetry": 0.64, "isotope": "17O", "quadrupole_coupling_size_MHz": 2.56, "highest_NQR_line_MHz": 0.718}, "O2": {"Vzz_1e21_V_per_m2": 1.95, "asymmetry": 0.49, "isotope": "17O", "quadrupole_coupling_size_MHz": 1.21, "highest_NQR_line_MHz": 0.347}, "O3": {"Vzz_1e21_V_per_m2": 4.7, "asymmetry": 0.37, "isotope": "17O", "quadrupole_coupling_size_MHz": 2.91, "highest_NQR_line_MHz": 0.851}}}, "ground_state": {"method": "r²SCAN+U", "program": "dft", "energy_above_hull_meV_per_atom": 0, "magnetic_order": "ferrimagnetic"}, "notes_on_the_results": {"notes": ["By Löwdin's projections, Re's d orbitals hold 4.67 electrons, and dxy + dx²−y² − (dxz + dyz)/2 − dz² is +0.35, with z along the axis of Vzz. These counts move charge from anions to cations, so they compare only between sites with like neighbours, and to about 0.03 electron. A positive imbalance makes Vzz more positive, but uneven p orbitals, which aren't counted, often outweigh it.", "Where the asymmetry is near 1, Vzz's sign and axis say little.", "The remaining notes are on the crystal's structure and ground state.", "The electrons with a U may settle in several states, and this is the lowest that a search found in this cell.", "The crystal has moments on Re, which has no U, and in our tests on such compounds so narrow a gap in r²SCAN+U was typically a seventh of HSE06's."]}, "run_times": {"this_property": ["r²SCAN+U single point with electric field gradients (20 atoms, 168 k-points, spin-polarised, 800 eV cutoff): 1.8 min on 16 vCPUs (AMD EPYC).", "r²SCAN+U single point (20 atoms, 168 k-points, spin-polarised): 54 s on 16 vCPUs (AMD EPYC).", "Together these used 43 vCPU-minutes."]}}